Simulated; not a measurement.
{"formula": "Y2ZnMnO6", "space_group": "P2_1/c", "property": "refractive index and optical absorption", "method": {"name": "r²SCAN+U by independent particles, moved to HSE06's gap, without excitons, local fields, phonons or spin–orbit coupling", "program": "dft", "known_error": "We have no test on magnets, and in our tests on 54 other crystals with direct gaps over 1.2 eV, it missed the refractive index measured below the gap by 3% on average."}, "notes": ["In a magnet one shift for all transitions is crude, and those within an ion's own shell, which colour many such crystals, are missing.", "The onsets share the error of HSE06's gap. In our tests on 44 magnetic insulators of 3d metals, HSE06 missed the measured gap, mostly an edge of absorption, by 0.7 eV on average, and was usually too wide.", "Coordinates of k are in the reciprocal axes of the conventional cell.", "The remaining notes are on the crystal's structure and ground state.", "In our tests on oxides, the gap in r²SCAN with a U missed measured ones by 0.5 eV on average, and was about as often too wide as too narrow.", "r²SCAN+U can choose the wrong magnetic order, or give one to a crystal that really has none."], "structure": {"cell": {"a": 5.246, "b": 5.579, "c": 9.141, "beta": 124.71}, "sites": [["Y", "4e", 0.2298, 0.0713, 0.7487], ["Zn", "2a", 0, 0, 0], ["Mn", "2d", 0.5, 0, 0.5], ["O", "4e", 0.1518, 0.184, 0.4478], ["O", "4e", 0.2627, 0.7095, 0.4416], ["O", "4e", 0.3685, 0.0381, 0.2599]], "relaxed_in": "r²SCAN+U (U = 1.7 eV on Mn)", "starting_structure": "a calculated one from the Alexandria database"}, "values": {"refractive_index_at_long_wavelengths": 2.21, "electronic_permittivity": 4.88, "refractive_index_at_589_nm": 2.29, "refractive_index_at_589_nm_by_polarisation": {"at 15° from c": 2.27, "at 20° from a": 2.3, "along b": 2.32}, "birefringence_at_long_wavelengths": 0.045, "birefringence_at_589_nm": 0.052, "abbe_number": 19, "onset_of_direct_absorption_at_1_per_μm_eV": 3.84, "onset_above_band_gap_eV": 0.28, "onset_of_direct_absorption_at_10_per_μm_eV": 4.0, "direct_absorption_at_589_nm_per_μm": 0, "efficiency_of_an_ideal_solar_cell_0.5_μm_thick_by_direct_absorption_percent": 0.2}, "ground_state": {"method": "r²SCAN+U", "program": "dft", "energy_above_hull_meV_per_atom": 0, "magnetic_order": "ferromagnetic"}, "notes_on_the_results": {"notes": ["Every transition is moved up by 1.24 eV, which makes the least direct gap 3.75 eV, as in HSE06. The band gap in HSE06 is 3.55 eV, and without phonons nothing is absorbed between the two.", "The transition across r²SCAN+U's least direct gap, at the zone-boundary point k = (0.5, 0.5, −0.5), is forbidden or nearly so: its Kane energy 2|p|²/m is under 0.01 eV. The first transition at that point whose mean Kane energy is 1 eV or more lies 1.84 eV higher.", "Some polarisation reaches 1 per μm at 3.81 eV, and at 3.91 eV all of them do, a spread of 0.11 eV. The first polarisation lies along b and the last at 25° from c, 90° apart.", "Up to 11 eV, the mean ε₂, smoothed, has peaks of 4.9 at 4.5 eV, 4.2 at 5.2 eV, 5.0 at 6.2 eV and 5.7 at 9.4 eV."]}, "run_times": {"this_property": ["HSE06 single point with band energies (20 atoms, 36 k-points, bands at 7 k-points, spin-polarised): 59 s on 16 vCPUs (AMD EPYC).", "r²SCAN+U single point with independent-particle optics, 2 runs (20 atoms, 192 k-points, spin-polarised): 1.9 min (1 k-point for the optics, 60 empty bands) and 33 min (82 empty bands) on 16 vCPUs (AMD EPYC).", "Together these used 9.6 vCPU-hours."]}}